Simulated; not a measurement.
{"formula": "Pd9ZnSb2", "space_group": "P4/mmm", "property": "relaxed structure and formation energy", "method": {"name": "r²SCAN", "program": "dft", "known_error": "On alloys and other crystals with few anions or none in our tests, it missed measured formation enthalpies by 0.05 eV per atom and volumes by 1.5% on average. Its competing phases and elements may have used any of our builds. Put on one zero, their energies agreed within 0.13 meV per atom in nine of ten, but about one magnetic run in fifty ended in another state."}, "notes": ["A learned potential took the relaxation's first steps, and DFT finished it. No distortion of lower symmetry was looked for, except any that an order of spins or orbitals brings, so the crystal may be unstable against one.", "The values with spin–orbit coupling rest on a further run, with no atom moved. All the others leave it out.", "The hull is built from a list of measured and predicted phases of these elements, in the same method. Most of those were relaxed by a learned potential and then loosely by DFT, which in a few left the potential's cell as it was.", "In our tests the cohesive energies of 22 transition metals missed by 0.4 eV per atom on average, and a compound carries its elements' errors in proportion.", "The states at the Fermi level are averaged over about 0.1 eV.", "A label such as Pd1 counts that element's sites, in the structure's order.", "The formation energy is relative to fcc Pd (ferromagnetic in r²SCAN, unlike the real metal; the moments lower that metal by about 10 meV per Pd atom), hcp Zn and rhombohedral Sb.", "Our list of phases has no other structure of this formula, so none was compared."], "values": {"formation_energy_eV_per_atom": -0.387, "energy_above_hull_meV_per_atom": 25, "cohesive_energy_eV_per_atom": 4.01, "band_gap_eV": 0.0, "states_at_fermi_level_per_eV_per_atom": 0.27, "unenhanced_sommerfeld_coefficient_mJ_per_K2_per_mol_of_atoms": 0.64, "density_g_per_cm3": 11.2, "volume_Å3_per_atom": 15.65, "magnetic_order": "none", "formation_energy_with_spin_orbit_eV_per_atom": -0.381, "band_gap_with_spin_orbit_eV": 0.0, "states_at_fermi_level_with_spin_orbit_per_eV_per_atom": 0.3, "dimensions_of_bonding": 3, "is_polar": false, "nearest_neighbours_Å": {"Pd–Pd": 2.75, "Pd–Zn": 2.75, "Pd–Sb": 2.76}, "neighbours": {"Pd1": "8 Pd at 2.75 Å and 4 Zn at 2.82 Å [cuboctahedron]", "Pd2": "8 Pd (4 at 2.80 and 4 at 2.82 Å) and 4 Sb at 2.91 Å [cuboctahedron]", "Pd3": "8 Pd (4 at 2.80 and 4 at 2.86 Å) and 4 Sb at 2.82 Å [cuboctahedron]", "Pd4": "8 Pd (2 at 2.75, 4 at 2.82 and 2 at 2.86 Å), 2 Zn at 2.75 Å and 2 Sb at 2.76 Å [cuboctahedron]", "Zn": "12 Pd (8 at 2.75 and 4 at 2.82 Å) [cuboctahedron]", "Sb": "12 Pd (4 at 2.76, 4 at 2.82 and 4 at 2.91 Å) [cuboctahedron]"}, "shortest_distances_of_other_pairs_Å": {"Zn–Sb": 3.8, "Zn–Zn": 3.99, "Sb–Sb": 3.99}, "lowest_mixture_of_other_formulas": [{"formula": "Pd20Sb7", "space_group": "R-3", "share_of_atoms": 0.45, "formation_energy_eV_per_atom": -0.439, "structure_is_from": "the Materials Project"}, {"formula": "Pd5Sb", "space_group": "C2/m", "share_of_atoms": 0.3, "formation_energy_eV_per_atom": -0.315, "structure_is_by_analogy": true}, {"formula": "Pd2Zn", "space_group": "Pnma", "share_of_atoms": 0.25, "formation_energy_eV_per_atom": -0.48, "structure_is_from": "the Materials Project"}], "energy_above_that_mixture_meV_per_atom": 25}, "structure": {"cell": {"a": 3.985, "c": 11.828}, "sites": [["Pd", "1a", 0, 0, 0], ["Pd", "2e", 0, 0.5, 0.5], ["Pd", "2g", 0, 0, 0.3337], ["Pd", "4i", 0, 0.5, 0.1602], ["Zn", "1c", 0.5, 0.5, 0], ["Sb", "2h", 0.5, 0.5, 0.3213]], "relaxed_in": "r²SCAN", "before_relaxation": {"source": "a calculated one from the Alexandria database", "space_group": "P4/mmm", "cell": {"a": 4.019, "c": 11.947}, "sites": [["Pd", "1a", 0, 0, 0], ["Pd", "2e", 0, 0.5, 0.5], ["Pd", "2g", 0, 0, 0.3338], ["Pd", "4i", 0, 0.5, 0.161], ["Zn", "1c", 0.5, 0.5, 0], ["Sb", "2h", 0.5, 0.5, 0.3217]]}}, "notes_on_the_results": {"notes": ["The relaxed crystal is itself among the listed phases, one from Alexandria.", "No lower state came from starting with parallel spins."]}, "run_times": {"relaxation_and_ground_state": ["The learned potential PET-MAD, first guess at the structure, which DFT may not use (12 atoms): 12 s on 4 vCPUs (AMD EPYC).", "r²SCAN single point, 5 runs (12 atoms): from 16 s (243 k-points, spin-polarised, light settings) to 36 s (486 k-points) on 4 vCPUs (Intel Xeon), summing to 2.1 min.", "r²SCAN relaxation (12 atoms, 196 k-points, 5 steps): 23 s on 4 vCPUs (Intel Xeon 6975P-C).", "r²SCAN single point with band energies (12 atoms, 256 k-points, bands at 126 k-points): 34 s on 4 vCPUs (Intel Xeon 6975P-C).", "r²SCAN single point with density of states (12 atoms, 150 k-points, 1,200-point k-mesh for the density of states): 25 s on 4 vCPUs (Intel Xeon 6975P-C).", "r²SCAN+SOC single point with density of states (12 atoms, 150 k-points, 1,200-point k-mesh for the density of states): 2.9 min on 4 vCPUs (Intel Xeon Platinum 8488C).", "Together these used 26 vCPU-minutes."]}}